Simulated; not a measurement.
{"formula": "HfFe4Si2", "space_group": "Pnnm", "property": "magnetocrystalline anisotropy and orbital moments", "method": {"name": "r²SCAN with spin–orbit coupling, in the projected form, by second variation, summed by tetrahedra, without the spins' canting", "program": "dft", "known_error": "On 20 ferromagnetic metals in our tests, given their measured structures and orders, it had the measured easy direction for 16 and the anisotropy constant within a factor of two for 10, but another order can reverse its sign. r²SCAN has no unique form for spins that can tilt. On 60 random magnets with small cells, in the DFT code but with smearing, older PAW data and coarser k-meshes, the spin–orbit part in its multicollinear form, which we trust less, differed from the projected form's by a median of 21%, and had the other sign for 6."}, "notes": ["In the calculated order, spins are opposed in all of the Fe2–Fe2 pairs at 2.42 Å and in none of the Fe1–Fe2 pairs at 2.47 Å. An element's sites are numbered as they come in the structure. The real crystal's pattern can be another.", "With so heavy an element, second variation can be a third off a self-consistent result.", "The remaining notes are on the crystal's structure and ground state.", "r²SCAN puts the magnetic metals Cr, Fe and Co too low in energy beside many of their compounds, so one that has been made can seem unstable, most of all where that element is among its competing phases.", "r²SCAN can give a metal moments that are too large, or that the real one lacks, and can choose the wrong order."], "caution": "The crystal's structure or ground state is in some doubt; see the notes after the results.", "values": {"anisotropy_constant_MJ_per_m3": 0.15, "anisotropy_energy_meV_per_magnetic_atom": 0.021, "easy_axis": "a", "hard_axis": "c", "direction_is_clear_of_the_k_point_error": true, "orbital_moments_μB": {"spins along a": {"Fe1": 0.055, "Fe2": 0.055, "Si": -0.001}, "spins along b": {"Fe1": 0.053, "Fe2": 0.052, "Si": -0.003}}}, "structure": {"cell": {"a": 6.537, "b": 7.224, "c": 3.85}, "sites": [["Hf", "2a", 0, 0, 0], ["Fe", "4g", 0.1515, 0.3914, 0], ["Fe", "4g", 0.4217, 0.1519, 0], ["Si", "4g", 0.2673, 0.6992, 0]], "relaxed_in": "r²SCAN", "starting_structure": "a calculated one, made by putting other elements into a structure from the Materials Project or the Crystallography Open Database and relaxing it with the learned potential PET-OMat"}, "ground_state": {"method": "r²SCAN", "program": "dft", "energy_above_hull_meV_per_atom": 42, "magnetic_order": "antiferromagnetic", "kind_of_order_is_decided_in_this_method": false}, "notes_on_the_results": {"notes": ["Spin–orbit coupling is added to the collinear state by second variation. In r²SCAN the spin moments within atomic spheres are Fe1 ±2.35, Fe2 ±2.12 μB.", "The easiest direction is a. Spins along b cost 0.0208 meV per magnetic atom more, and along c, the hardest, 0.0581. The barrier between the first two is K = 0.146 MJ/m³, to within about 0.039 from the k-points and how they are summed.", "In meV per magnetic atom, the energy along b less that along a is made of −0.031 from spin–orbit coupling in second variation with smearing, −0.011 from removing the smearing and +0.063 from the dipolar fields between the atoms (without a sample's shape). Half the change in each element's spin–orbit energy is Hf −0.017, Fe −0.007, Si +0.000. That splits what two elements cause together equally between them, and would add up to the first part if second order were exact.", "Orbital moments are means over a site's atoms, projected on orthogonalised (Löwdin) atomic orbitals, in second variation, and positive where parallel to the atom's spin.", "The dipolar part is summed over the spin density of the run without spin–orbit coupling. It leaves out each atom's field on itself, taking an atom to be all the points that lie nearest to it. With touching spheres as the atoms, it would be +0.062 meV per magnetic atom, in place of +0.063.", "In its projected form, r²SCAN sees the spin density only along the direction that is being tested, so a tilt of the spins away from that direction has no exchange field. Symmetry lets the spins cant when they lie along some of these directions. The projected form leaves out the energy of that canting, which can exceed the whole anisotropy, and reverse its sign.", "The finest k-mesh has 6,750 points. The directions' energies are summed on it by tetrahedra, which have no smearing but converge more slowly with the k-mesh. The density, the spin and orbital moments and the elements' shares have a Gaussian smearing of 0.1 eV. The PAW data and the cutoff, of 561 eV, are the defaults of the DFT code.", "The anisotropy is for 0 K, and includes the dipolar energy. We haven't tested the orbital moments against measurements. The anisotropy belongs to the distorted crystal, and can be quite different in space group P4_2/mnm, with which the relaxation began.", "The remaining notes are on the crystal's structure and ground state.", "The crystal's relaxation began in space group P4_2/mnm with 14 atoms in the primitive cell, and didn't keep that symmetry.", "The magnetic order is undecided, since the lowest states are too close to rank with confidence.", "Against the structure on which the magnetic orders were first compared, the lowest one's relaxation strains the crystal by up to 5.7% and shifts atoms by up to 0.17 Å."]}, "run_times": {"this_property": ["r²SCAN single point (14 atoms, 250 k-points, spin-polarised): 35 s on 8 vCPUs (Intel Xeon).", "NumPy and SciPy, dipolar sum over the spin density: 5 s on 8 vCPUs (Intel Xeon).", "r²SCAN single point with force-theorem magnetic anisotropy, continued from the converged state, 2 runs (14 atoms, 250 k-points, spin-polarised): 5.1 min (2,000-point k-mesh for the non-self-consistent bands) and 14 min (6,750-point k-mesh for the non-self-consistent bands) on 8 vCPUs (Intel Xeon).", "Together these used 2.7 vCPU-hours."]}}